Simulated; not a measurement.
{"formula": "AuSc5Se4", "space_group": "I4/m", "property": "optical response and colour of a metal", "method": {"name": "r²SCAN", "program": "dft", "known_error": "In our tests on 21 metals, its reflectance near 633 nm missed the measured one by 4 percentage points in the median, but by 19 to 28 in copper, TiN and AuAl₂, and in an earlier test by 38 in VN."}, "notes": ["The spectrum is that of independent particles, without local fields or spin–orbit coupling. The free electrons' damping isn't calculated, but taken as 0.1 eV. The transitions between bands are smeared by 0.1 eV, and their lifetimes, which would smooth peaks and dips, are left out.", "A reflectance is a flat surface's at normal incidence, and the colour is that of its mirror reflection in daylight. They and ε are means over polarisations. The film is free-standing and has that mean ε, and the sunlight is AM1.5G. The sphere is far smaller than the wavelength, and a value for a range is a mean over photon energy.", "The lowest plasmon is taken as the first energy at which ε₁ rises through zero with an ε₂ under 2, or under 5 if that zero is sharp. The strongest peak of energy loss can lie far higher. Over 8 eV ε₁ often grazes zero, so the plasmon can be many eV wide, and another zero could have counted. Its energy hasn't been tested against measurement."], "values": {"unscreened_plasma_energy_of_free_electrons_eV": 2.0, "least_unscreened_plasma_energy_over_polarisations_eV": 1.55, "polarisation_of_plasmon_and_onset": "across c", "lowest_plasmon_eV": 11.35, "interband_onset_eV": null, "reflectance_percent": {"450 nm": 37, "550 nm": 44, "633 nm": 48, "650 nm": 50}, "permittivity_at_633_nm": {"ε1": -2.3, "ε2": 10}, "interband_ε2": {"0.5 eV": 50, "0.75 eV": 40, "1 eV": 31, "1.25 eV": 20, "1.5 eV": 17, "2 eV": 10, "3 eV": 3.2, "5 eV": 7.9}, "plasmonic_quality_−ε1/ε2_at_633_nm": 0.22, "colour_CIELAB": {"L*": 73, "a*": 0, "b*": 9, "C*": 9}, "sunlight_absorbed_by_an_opaque_piece_percent": 50, "daylight_through_a_10_nm_film_percent": 45, "width_of_hyperbolic_range_eV": 0.0, "absorption_of_a_small_sphere_in_water_um2_per_um3": {"400 to 700 nm": 32, "700 to 1350 nm": 7.7}, "mean_interband_ε2_from_800_to_2500_nm": 30}, "structure": {"cell": {"a": 8.67, "c": 5.519}, "sites": [["Au", "2a", 0, 0, 0], ["Sc", "2b", 0, 0, 0.5], ["Sc", "8h", 0.099, 0.2953, 0], ["Se", "8h", 0.1971, 0.5968, 0]], "relaxed_in": "r²SCAN", "starting_structure": "a calculated one from the Alexandria database"}, "ground_state": {"method": "r²SCAN", "program": "dft", "energy_above_hull_meV_per_atom": 22, "magnetic_order": "none"}, "notes_on_the_results": {"notes": ["The free electrons' plasma energy is 2.00 eV (2.2 across c and 1.6 along c). The plasmon is given for light polarised across c, where the crystal conducts best. That polarisation's ε₁ first rises through zero at 0.26 eV, but with an ε₂ of 99 that is too damped to count as a plasmon. The lowest zero that is sharp, or has little loss, is the plasmon at 11.35 eV.", "Up to 8 eV, the mean ε₂ of the transitions between bands has a local peak of 9.0 at 5.2 eV. For light polarised across c, the ε₂ of the transitions between bands is already over 1 at 0.3 eV, the lowest energy that is looked at, so no onset is given. A clear window, in which it stays under 1 just above the plasmon, is looked for only where the plasmon lies under 5 eV.", "At 633 nm, by axis, ε is −3.6 + 10i across c and 0.41 + 10i along c. Depending on the polarisation, it reflects 52% across c and 42% along c, a contrast of 10 points.", "Between 0.5 and 5 eV, a small sphere of it in water absorbs with its most prominent peak at 2.81 eV, where its cross-section for each volume is 49 μm² per μm³ and ε is −0.78 + 4.1i for the polarisation that absorbs most. The sphere's plasmon needs ε₁ near −3.5 and a small ε₂.", "From 6.20 eV to 6.57 eV, ε₁ is negative for one polarisation and positive for another, and that is the widest of several such stretches. But to count as hyperbolic it has to be larger in size than ε₂ in both, and no such range is 0.05 eV wide. Within that stretch it comes nearest at 6.28 eV, where ε is 0.82 + 7.8i across c and −1.0 + 9.1i along c."]}, "run_times": {"this_property": ["r²SCAN single point with independent-particle optics (10 atoms, 320 k-points, 80-point k-mesh for the optics, 156 bands, k·p interpolation between the k-points): 68 s on 4 vCPUs (AMD EPYC)."]}}